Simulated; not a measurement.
{"series": "Ions by the loss of SH from Sc(SH)ₙ, in the gas", "what_changes": "the number of SH ligands, n", "about": "These values are gathered from the members' own records, and the series may have further members that aren't given here. A pair of members is compared in the methods that have both. The methods disagree on it if two put it in opposite orders, each by more than any stated margin, and it's otherwise too close to tell if one is within that margin. Signs are counted likewise. A percentage is null where the mean size is within the margin. Agreement between methods doesn't show that they're right.", "quantities": [{"quantity": "the threshold at 0 K of dissociative attachment, with the electron on what is lost, in eV", "methods_and_checks": ["A threshold is the least energy that an electron has to bring for the parts at rest, with no barrier or resonance calculated, and a negative one means that the step gives out energy. Single points in PySCF, in a triple-zeta basis with diffuse functions (quadruple zeta for CCSD(T)), on ωB97X-D3(BJ) structures, with a shared spin–orbit shift and, unless the value is vertical, zero-point energy. A member may never have been made. Each ion has the lowest form that any start reached. Other isomers weren't searched for, and may lie lower. Thresholds of attachment aren't checked against measurements."], "members": [{"member": "e⁻ + Sc(SH) → Sc + SH⁻", "note": "The methods disagree on the spin of Sc(SH): the triplet is lower in PBE0-D3(BJ) and r²SCAN-D4, by up to 0.03 eV. The relaxed Sc(SH) is taken as the singlet in every method. In ωB97M-V, Sc(SH) is a mixture of spins (⟨S²⟩ is 0.35, against 0.00 for a pure singlet), and no energy is corrected for that.", "ωB97M-V": 0.93, "PBE0-D3(BJ)": 1.16, "r²SCAN-D4": 1.4, "B2GP-PLYP-D3(BJ)": 0.99, "CCSD(T)": 0.93}, {"member": "e⁻ + Sc(SH)2 → Sc(SH) + SH⁻", "note": "The methods disagree on the spin of Sc(SH): the triplet is lower in PBE0-D3(BJ) and r²SCAN-D4, by up to 0.03 eV. The relaxed Sc(SH) is taken as the singlet in every method. In ωB97M-V, Sc(SH) is a mixture of spins (⟨S²⟩ is 0.35, against 0.00 for a pure singlet), and no energy is corrected for that.", "ωB97M-V": 1.47, "PBE0-D3(BJ)": 1.65, "r²SCAN-D4": 1.64, "B2GP-PLYP-D3(BJ)": 1.67, "CCSD(T)": 1.59}, {"member": "e⁻ + Sc(SH)3 → Sc(SH)2 + SH⁻", "ωB97M-V": 1.6, "PBE0-D3(BJ)": 1.72, "r²SCAN-D4": 1.78, "B2GP-PLYP-D3(BJ)": 1.84, "CCSD(T)": 1.81}], "agreement": {"margin": 0.05, "all methods": {"on_each_member's_sign": {"agree": 3, "disagree": 0}, "on_each_pair's_order": {"agree": 3, "disagree": 0}}, "PBE0-D3(BJ) against ωB97M-V": {"on_each_member's_sign": {"agree": 3, "disagree": 0}, "on_each_pair's_order": {"agree": 3, "disagree": 0}, "mean_difference": 0.177, "mean_absolute_difference_as_percent_of_the_mean_size": 13.2, "mean_absolute_difference_in_changes_between_members_as_percent_of_their_mean_size": 16.4}, "r²SCAN-D4 against ωB97M-V": {"on_each_member's_sign": {"agree": 3, "disagree": 0}, "on_each_pair's_order": {"agree": 3, "disagree": 0}, "mean_difference": 0.273, "mean_absolute_difference_as_percent_of_the_mean_size": 20.5, "mean_absolute_difference_in_changes_between_members_as_percent_of_their_mean_size": 44.8}, "B2GP-PLYP-D3(BJ) against ωB97M-V": {"on_each_member's_sign": {"agree": 3, "disagree": 0}, "on_each_pair's_order": {"agree": 3, "disagree": 0}, "mean_difference": 0.167, "mean_absolute_difference_as_percent_of_the_mean_size": 12.5, "mean_absolute_difference_in_changes_between_members_as_percent_of_their_mean_size": 26.9}, "CCSD(T) against ωB97M-V": {"on_each_member's_sign": {"agree": 3, "disagree": 0}, "on_each_pair's_order": {"agree": 3, "disagree": 0}, "mean_difference": 0.11, "mean_absolute_difference_as_percent_of_the_mean_size": 8.3, "mean_absolute_difference_in_changes_between_members_as_percent_of_their_mean_size": 31.3}}}, {"quantity": "the threshold at 0 K of dissociative ionisation, in eV", "methods_and_checks": ["A threshold is the least energy that an electron has to bring for the parts at rest, with no barrier or resonance calculated, and a negative one means that the step gives out energy. Single points in PySCF, in a triple-zeta basis with diffuse functions (quadruple zeta for CCSD(T)), on ωB97X-D3(BJ) structures, with a shared spin–orbit shift and, unless the value is vertical, zero-point energy. A member may never have been made. Each ion has the lowest form that any start reached. Other isomers weren't searched for, and may lie lower. The check that follows covers only the members that are marked as within it. On 16 measured thresholds of dissociative ionisation (of halomethanes, three hydrides and three carbonyls), ωB97M-V is off by a mean of 0.25 eV (2.1%), which passes the limit of 3% that was set beforehand, as do its trends."], "members": [{"member": "e⁻ + Sc(SH) → Sc⁺ + SH + 2 e⁻", "note": "The methods disagree on the spin of Sc(SH): the triplet is lower in PBE0-D3(BJ) and r²SCAN-D4, by up to 0.03 eV. The relaxed Sc(SH) is taken as the singlet in every method. In ωB97M-V, Sc(SH) is a mixture of spins (⟨S²⟩ is 0.35, against 0.00 for a pure singlet), and no energy is corrected for that. Its own record has more doubts.", "ωB97M-V": 9.67, "PBE0-D3(BJ)": 9.69, "r²SCAN-D4": 9.73, "B2GP-PLYP-D3(BJ)": 9.63, "CCSD(T)": 9.74}, {"member": "e⁻ + Sc(SH)2 → Sc(SH)⁺ + SH + 2 e⁻", "ωB97M-V": 10.06, "PBE0-D3(BJ)": 10.09, "r²SCAN-D4": 10.08, "B2GP-PLYP-D3(BJ)": 10.2, "CCSD(T)": 10.34}, {"member": "e⁻ + Sc(SH)3 → Sc(SH)2⁺ + SH + 2 e⁻", "ωB97M-V": 10.64, "PBE0-D3(BJ)": 10.59, "r²SCAN-D4": 10.53, "B2GP-PLYP-D3(BJ)": 10.7, "CCSD(T)": 10.77}], "agreement": {"margin": 0.05, "all methods": {"on_each_member's_sign": {"agree": 3, "disagree": 0}, "on_each_pair's_order": {"agree": 3, "disagree": 0}}, "PBE0-D3(BJ) against ωB97M-V": {"on_each_member's_sign": {"agree": 3, "disagree": 0}, "on_each_pair's_order": {"agree": 3, "disagree": 0}, "mean_difference": 0.0, "mean_absolute_difference_as_percent_of_the_mean_size": 0.3, "mean_absolute_difference_in_changes_between_members_as_percent_of_their_mean_size": 8.2}, "r²SCAN-D4 against ωB97M-V": {"on_each_member's_sign": {"agree": 3, "disagree": 0}, "on_each_pair's_order": {"agree": 3, "disagree": 0}, "mean_difference": -0.01, "mean_absolute_difference_as_percent_of_the_mean_size": 0.6, "mean_absolute_difference_in_changes_between_members_as_percent_of_their_mean_size": 17.5}, "B2GP-PLYP-D3(BJ) against ωB97M-V": {"on_each_member's_sign": {"agree": 3, "disagree": 0}, "on_each_pair's_order": {"agree": 3, "disagree": 0}, "mean_difference": 0.0533, "mean_absolute_difference_as_percent_of_the_mean_size": 0.8, "mean_absolute_difference_in_changes_between_members_as_percent_of_their_mean_size": 18.6}, "CCSD(T) against ωB97M-V": {"on_each_member's_sign": {"agree": 3, "disagree": 0}, "on_each_pair's_order": {"agree": 3, "disagree": 0}, "mean_difference": 0.16, "mean_absolute_difference_as_percent_of_the_mean_size": 1.6, "mean_absolute_difference_in_changes_between_members_as_percent_of_their_mean_size": 21.6}}}, {"quantity": "the threshold at 0 K of dissociative attachment, with the electron on what remains, in eV", "methods_and_checks": ["A threshold is the least energy that an electron has to bring for the parts at rest, with no barrier or resonance calculated, and a negative one means that the step gives out energy. Single points in PySCF, in a triple-zeta basis with diffuse functions (quadruple zeta for CCSD(T)), on ωB97X-D3(BJ) structures, with a shared spin–orbit shift and, unless the value is vertical, zero-point energy. A member may never have been made. Each ion has the lowest form that any start reached. Other isomers weren't searched for, and may lie lower. Thresholds of attachment aren't checked against measurements."], "members": [{"member": "e⁻ + Sc(SH)2 → Sc(SH)⁻ + SH", "ωB97M-V": 2.72, "PBE0-D3(BJ)": 2.79, "r²SCAN-D4": 2.89, "B2GP-PLYP-D3(BJ)": 2.81, "CCSD(T)": 2.71}, {"member": "e⁻ + Sc(SH)3 → Sc(SH)2⁻ + SH", "ωB97M-V": 2.41, "PBE0-D3(BJ)": 2.62, "r²SCAN-D4": 2.7, "B2GP-PLYP-D3(BJ)": 2.56, "CCSD(T)": 2.47}], "agreement": {"margin": 0.05, "all methods": {"on_each_member's_sign": {"agree": 2, "disagree": 0}, "on_each_pair's_order": {"agree": 1, "disagree": 0}}, "PBE0-D3(BJ) against ωB97M-V": {"on_each_member's_sign": {"agree": 2, "disagree": 0}, "on_each_pair's_order": {"agree": 1, "disagree": 0}, "mean_difference": 0.14, "mean_absolute_difference_as_percent_of_the_mean_size": 5.5, "mean_absolute_difference_in_changes_between_members_as_percent_of_their_mean_size": 45.2}, "r²SCAN-D4 against ωB97M-V": {"on_each_member's_sign": {"agree": 2, "disagree": 0}, "on_each_pair's_order": {"agree": 1, "disagree": 0}, "mean_difference": 0.23, "mean_absolute_difference_as_percent_of_the_mean_size": 9.0, "mean_absolute_difference_in_changes_between_members_as_percent_of_their_mean_size": 38.7}, "B2GP-PLYP-D3(BJ) against ωB97M-V": {"on_each_member's_sign": {"agree": 2, "disagree": 0}, "on_each_pair's_order": {"agree": 1, "disagree": 0}, "mean_difference": 0.12, "mean_absolute_difference_as_percent_of_the_mean_size": 4.7, "mean_absolute_difference_in_changes_between_members_as_percent_of_their_mean_size": 19.4}, "CCSD(T) against ωB97M-V": {"on_each_member's_sign": {"agree": 2, "disagree": 0}, "on_each_pair's_order": {"agree": 1, "disagree": 0}, "mean_difference": 0.025, "mean_absolute_difference_as_percent_of_the_mean_size": 1.4, "mean_absolute_difference_in_changes_between_members_as_percent_of_their_mean_size": 22.6}}}]}